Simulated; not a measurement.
{"formula": "Cs4AuCl3", "space_group": "Cmmm", "property": "electric field gradients and quadrupole couplings", "method": {"name": "r²SCAN+rVV10", "program": "dft", "known_error": "These runs use's own PAW data, which differ from the ground state's."}, "notes": ["The gradients are for atoms at rest. Vzz is the tensor's principal value of largest size. A coupling is the size of eQVzz/h, for the isotope's tabulated quadrupole moment Q (Stone, IAEA, INDC(NDS)-0833, 2021). A site's number counts its element's sites in the structure's order.", "Spin–orbit coupling is left out, which can move the gradients at and beside Au. In our tests it moved some heavy elements' by next to nothing, and Bi's in Bi₂Se₃ by over half.", "The remaining notes are on the crystal's structure and ground state.", "In our tests on compounds of Rh, Ir, Pd, Pt or Au with oxygen or a halogen, the gap in r²SCAN+rVV10 was typically 30 to 50% narrower than HSE06's, which may itself be too wide."], "caution": "Some of these results are doubtful; see the notes after them.", "structure": {"cell": {"a": 9.898, "b": 13.951, "c": 4.917}, "sites": [["Cs", "4g", 0.2427, 0, 0], ["Cs", "4j", 0, 0.2468, 0.5], ["Au", "2c", 0.5, 0, 0.5], ["Cl", "2d", 0, 0, 0.5], ["Cl", "4e", 0.25, 0.25, 0]], "relaxed_in": "r²SCAN+rVV10", "starting_structure": "a calculated one from the Alexandria database"}, "values": {"sites": {"Cs1": {"Vzz_1e21_V_per_m2": -1.24, "asymmetry": 0.01, "isotope": "133Cs", "quadrupole_coupling_size_MHz": 0.103, "highest_NQR_line_MHz": 0.022}, "Cs2": {"Vzz_1e21_V_per_m2": 1.36, "asymmetry": 0.28, "isotope": "133Cs", "quadrupole_coupling_size_MHz": 0.113, "highest_NQR_line_MHz": 0.024}, "Au": {"Vzz_1e21_V_per_m2": 0.52, "asymmetry": 0.97, "Vzz_axis": "along a", "isotope": "197Au", "quadrupole_coupling_size_MHz": 6.93, "highest_NQR_line_MHz": 3.96}, "Cl1": {"Vzz_1e21_V_per_m2": 0.086, "asymmetry": 0.52, "isotope": "35Cl", "quadrupole_coupling_size_MHz": 0.169, "highest_NQR_line_MHz": 0.088}, "Cl2": {"Vzz_1e21_V_per_m2": 0.178, "asymmetry": 0.53, "isotope": "35Cl", "quadrupole_coupling_size_MHz": 0.352, "highest_NQR_line_MHz": 0.184}}}, "ground_state": {"method": "r²SCAN+rVV10", "program": "dft", "energy_above_hull_meV_per_atom": 60, "magnetic_order": "none"}, "notes_on_the_results": {"notes": ["By Löwdin's projections in the DFT code, Au's d orbitals hold 9.82 electrons, and dxy + dx²−y² − (dxz + dyz)/2 − dz² is 0.00, with z along the axis of Vzz. These counts move charge from anions to cations, so they compare only between sites with like neighbours, and to about 0.03 electron. A positive imbalance makes Vzz more positive, but uneven p orbitals, which aren't counted, often outweigh it.", "The gradient at Au is less sure than the known error says. Those of linear gold(I) were 11 to 38% too small, and those of square-planar gold(III) up to 1.9 mm/s off, most of all where the measured one is near zero.", "Where the asymmetry is near 1, Vzz's sign and axis say little."]}, "run_times": {"this_property": ["r²SCAN+rVV10 single point with electric field gradients (8 atoms, 120 k-points): 17 s on 4 vCPUs (Intel Xeon).", "r²SCAN+rVV10 single point (8 atoms, 120 k-points): 29 s on 4 vCPUs (Intel Xeon).", "Together these used 3.1 vCPU-minutes."]}}